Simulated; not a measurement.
{"formula": "GaSb4F13", "space_group": "I-4", "property": "band gap", "method": {"name": "HSE06, without phonons or spin–orbit coupling, but for the values that name the coupling", "program": "dft"}, "notes": ["The change that spin–orbit coupling makes to the gap is from HSE06 made self-consistent with it.", "Coordinates of k are in the reciprocal axes of the conventional cell."], "structure": {"cell": {"a": 9.554, "c": 6.341}, "sites": [["Ga", "2a", 0, 0, 0], ["Sb", "8g", 0.0251, 0.2979, 0.4984], ["F", "2c", 0, 0.5, 0.25], ["F", "8g", 0.0689, 0.8508, 0.6674], ["F", "8g", 0.0847, 0.3688, 0.9005], ["F", "8g", 0.0981, 0.7693, 0.2749]], "relaxed_in": "r²SCAN", "starting_structure": "a guess, made by putting other elements into another crystal's structure, and relaxing or resizing it with learned potentials"}, "values": {"band_gap_eV": 5.78, "gap_type": "indirect", "valence_top_at": "Γ", "conduction_bottom_at": "zone-boundary point k = (1, 0, 0)", "least_direct_gap_eV": 5.91, "least_direct_gap_at": "zone-boundary point k = (1, 0, 0)", "band_gap_with_spin_orbit_eV": 5.73, "least_direct_gap_with_spin_orbit_eV": 5.86}, "ground_state": {"method": "r²SCAN", "program": "dft", "energy_above_hull_meV_per_atom": 99, "band_gap_eV": 5.13, "band_gap_with_spin_orbit_eV": 5.08, "magnetic_order": "none"}, "notes_on_the_results": {"on_the_method": {"known_error": "In our tests on ten ionic halides to which it gave 4 to 6 eV, HSE06 was 1.1 to 2.6 eV narrower than the measured band gap."}}, "run_times": {"this_property": ["HSE06 single point with band energies, 2 runs (18 atoms, 3×3×3 k-mesh): 25 s (bands at 1 k-point) and 27 s (bands at 4 k-points) on 16 vCPUs (AMD EPYC).", "HSE06+SOC single point with band energies (18 atoms, 3×3×3 k-mesh, bands at 1 k-point): 55 s on 32 vCPUs (AMD EPYC).", "Together these used 43 vCPU-minutes."]}}